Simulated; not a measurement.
{"formula": "Ti2VMo", "space_group": "Fm-3m", "property": "plasma frequency and Fermi velocity", "method": {"name": "r²SCAN", "program": "The DFT code and BoltzTraP2 26.3.1", "known_error": "In our tests on 28 metals, its plasma frequencies missed the measured ones by 13% in the median and were mostly too high, most of all in the magnets Fe and FeSn, at 1.7 and 2.6 times the measured."}, "notes": ["BoltzTraP2 interpolated the bands from 120 irreducible k-points. The sums over the Fermi surface are at 300 K, without spin–orbit coupling. The plasma frequency is Drude's, unscreened. All electrons are taken to have one mean free path λ, which isn't calculated. Correlations that make electrons heavier are left out.", "These are the figures of the magnetic order that is given, and can change much with that order.", "The remaining notes are on the crystal's structure and ground state.", "r²SCAN can give a metal moments that are too large, or that the real one lacks, and can choose the wrong order."], "values": {"plasma_frequency_eV": 5.22, "rms_fermi_velocity_1e5_m_per_s": 4.19, "resistivity_times_mean_free_path_1e-16_ohm_m2": 8.35, "spin_polarisation_of_current_percent": 20}, "structure": {"cell": {"a": 6.334}, "sites": [["Ti", "8c", 0.25, 0.25, 0.25], ["V", "4a", 0, 0, 0], ["Mo", "4b", 0.5, 0.5, 0.5]], "relaxed_in": "r²SCAN", "starting_structure": "a calculated one from the Alexandria database"}, "ground_state": {"method": "r²SCAN", "program": "dft", "energy_above_hull_meV_per_atom": 25, "magnetic_order": "ferromagnetic"}, "notes_on_the_results": {"notes": ["The mean plasma frequency is 4.04 eV for the majority spin and 3.30 eV for the minority spin, which add in squares. In these sums the two spins have 0.38 and 0.56 states per eV and atom, with root-mean-square velocities of 5.14 and 3.43 × 10⁵ m/s. With one relaxation time, the current's spin polarisation is 20%, in favour of the majority spin."]}, "run_times": {"this_property": ["r²SCAN single point with band energies, 2 runs (4 atoms, 15×15×15 k-mesh, spin-polarised): 13 s (bands at 56 k-points) and 20 s (bands at 120 k-points) on 4 vCPUs.", "r²SCAN single point with band energies (4 atoms, 15×15×15 k-mesh, bands at 320 k-points, spin-polarised): 9 s on 16 vCPUs (Intel Xeon).", "BoltzTraP2, band interpolation and Boltzmann transport, 2 runs (4 atoms): 10 s (9 bands, 120 irreducible k-points) and 11 s (10 bands, 56 irreducible k-points) on 4 vCPUs (Intel Xeon).", "Together these used 6.0 vCPU-minutes."]}}